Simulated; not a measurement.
{"formula": "YCu2Zn3", "space_group": "P6/mmm", "property": "electric field gradients and quadrupole couplings", "method": {"name": "r²SCAN", "program": "dft", "known_error": "In our tests on 74 crystals, 83 quadrupole couplings of various elements lay typically 10% from the measured ones, and within 25% four times in five, though small ones can be far off."}, "notes": ["The gradients are for atoms at rest. Vzz is the tensor's principal value of largest size. A coupling is the size of eQVzz/h, for the isotope's tabulated quadrupole moment Q (Stone, IAEA, INDC(NDS)-0833, 2021)."], "caution": "Some of these results are doubtful; see the notes after them.", "structure": {"cell": {"a": 5.118, "c": 4.136}, "sites": [["Y", "1a", 0, 0, 0], ["Cu", "2c", "1/3", "2/3", 0], ["Zn", "3g", 0.5, 0, 0.5]], "relaxed_in": "r²SCAN", "starting_structure": "a calculated one from the Alexandria database"}, "values": {"sites": {"Y": {"Vzz_1e21_V_per_m2": 3.69, "asymmetry": 0.0}, "Cu": {"Vzz_1e21_V_per_m2": -2.11, "asymmetry": 0.0, "Vzz_axis": "along c", "isotope": "63Cu", "quadrupole_coupling_size_MHz": 11.2, "highest_NQR_line_MHz": 5.62}, "Zn": {"Vzz_1e21_V_per_m2": -3.28, "asymmetry": 0.74, "isotope": "67Zn", "quadrupole_coupling_size_MHz": 9.68, "highest_NQR_line_MHz": 2.67}}}, "ground_state": {"method": "r²SCAN", "program": "dft", "energy_above_hull_meV_per_atom": 0, "magnetic_order": "none"}, "notes_on_the_results": {"notes": ["By Löwdin's projections, Cu's d orbitals hold 9.77 electrons, and dxy + dx²−y² − (dxz + dyz)/2 − dz² is 0.00, with z along the axis of Vzz. These counts move charge from anions to cations, so they compare only between sites with like neighbours, and to about 0.03 electron. A positive imbalance makes Vzz more positive, but uneven p orbitals, which aren't counted, often outweigh it.", "At Y and Zn, a coarser mesh of k-points may change the gradient by up to a quarter, or by 0.04 × 10²¹ V/m² where it is small."]}, "run_times": {"this_property": ["r²SCAN single point with electric field gradients, 2 runs (6 atoms): 21 s (2,205 k-points) and 40 s (5,120 k-points) on 4 vCPUs (AMD EPYC).", "r²SCAN single point (6 atoms, 1,200 k-points): 19 s on 4 vCPUs (AMD EPYC).", "Together these used 5.3 vCPU-minutes."]}}